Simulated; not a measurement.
{"material": "amorphous In₄₅Zn₃₂Ge₂₃ oxide", "nominal_atomic_percent": {"Ge": 9.37, "In": 18.33, "O": 59.27, "Zn": 13.03}, "how_its_cells_were_made": "The learned potential PET-MAD-S 1.6 cooled 6 melts of about 98 atoms (starting temperature 3500 to 4200 K) at 78 to 240 K/ps, with its pressure corrected to DFT's, to 45% of their starting temperature, and then to 300 K in a few ps. VASP, in r²SCAN+rVV10 without spin, then relaxed each glass's atoms and volume at 0 K. Springs kept the hot anions from pairing. So fast a quench leaves more disorder than a real glass has, and the composition may really crystallise or unmix.", "cell": "Number 6 of 6. One cell's values scatter about the glass's.", "atoms_in_the_cell": {"Ge": 9, "In": 18, "O": 58, "Zn": 13}, "structure": {"method": "A learned potential's quench, last relaxed in r²SCAN+rVV10 by our DFT code.", "cubic_cell_side_angstrom": 10.775, "positions_angstrom": {"Ge": [[0.24, 4.15, 5.16], [8.4, 7.0, 9.59], [6.96, 5.68, 1.25], [5.64, 9.26, 7.13], [1.58, 6.47, 10.48], [0.89, 6.08, 2.73], [8.24, 10.54, 2.47], [4.85, 9.61, 10.29], [7.8, 10.14, 9.41]], "In": [[0.51, 8.92, 5.63], [9.1, 6.51, 6.56], [8.17, 10.73, 5.84], [10.42, 1.05, 0.22], [0.24, 9.04, 8.76], [5.4, 9.85, 4.15], [3.33, 7.02, 4.43], [9.79, 4.28, 0.24], [8.1, 2.68, 8.54], [1.67, 5.99, 7.5], [2.97, 0.73, 5.69], [4.75, 2.89, 8.05], [5.92, 5.82, 7.07], [0.29, 1.03, 3.34], [3.71, 4.24, 1.65], [6.57, 1.92, 0.22], [7.68, 7.62, 4.07], [5.59, 2.04, 3.48]], "O": [[0.11, 2.47, 4.8], [7.23, 3.42, 4.02], [0.8, 10.73, 9.74], [2.25, 2.98, 0.98], [4.35, 9.89, 6.04], [8.4, 4.89, 1.84], [4.51, 3.83, 3.54], [3.11, 6.19, 0.64], [9.6, 5.79, 9.57], [0.54, 5.57, 1.08], [4.52, 9.96, 8.61], [4.99, 7.91, 10.6], [9.25, 0.04, 3.9], [6.8, 3.89, 7.27], [0.64, 7.96, 10.62], [7.88, 3.48, 10.44], [1.77, 4.61, 5.91], [1.77, 9.74, 7.42], [4.24, 2.41, 6.07], [7.59, 6.84, 8.04], [7.11, 10.08, 7.77], [6.19, 1.77, 8.99], [5.46, 5.08, 0.6], [0.87, 7.81, 2.92], [3.81, 10.36, 0.68], [7.09, 9.25, 2.84], [9.37, 10.08, 1.22], [5.01, 7.68, 7.52], [7.37, 6.0, 5.37], [1.38, 5.06, 9.37], [9.97, 10.2, 6.76], [3.97, 0.6, 3.66], [2.51, 5.55, 3.19], [9.73, 4.52, 6.31], [1.19, 0.01, 1.76], [4.02, 8.49, 3.13], [6.71, 8.88, 5.6], [8.75, 1.88, 6.73], [7.5, 7.05, 0.3], [6.52, 10.22, 10.63], [10.08, 2.34, 1.9], [6.58, 0.7, 4.75], [9.51, 7.86, 4.98], [4.62, 5.71, 5.37], [1.5, 10.45, 4.52], [3.23, 2.04, 9.33], [4.96, 2.32, 1.39], [7.4, 1.26, 2.06], [2.15, 7.51, 5.97], [6.27, 6.52, 2.72], [10.59, 5.14, 3.76], [10.59, 2.78, 9.8], [10.77, 7.35, 7.47], [1.65, 1.72, 6.98], [8.9, 8.75, 9.47], [4.36, 4.96, 8.29], [2.58, 7.22, 9.0], [8.68, 0.82, 9.65]], "Zn": [[6.05, 5.03, 4.11], [10.64, 1.33, 6.72], [2.83, 10.16, 2.58], [0.3, 9.0, 1.46], [3.17, 8.5, 7.61], [4.33, 6.26, 9.7], [3.36, 1.46, 0.51], [7.99, 3.47, 5.77], [1.73, 3.22, 9.84], [2.12, 0.64, 8.54], [4.54, 7.39, 1.6], [8.53, 3.06, 2.7], [3.55, 4.01, 5.27]]}}, "density": {"method": "The volume that VASP's r²SCAN+rVV10 gave after the learned potential's quench.", "known_error": "It was 4% from the measured density (root mean square) in 45 oxide glasses and dense films.", "g_per_cm3": 5.97}, "thermal_conductivity": {"method": "Calculated by the harmonic theory of Allen and Feldman, in r²SCAN+rVV10 without spin, by our plane-wave PAW DFT code. That relaxed the cell's atoms again at its volume, to 0.003 eV/Å, and found its force constants by perturbation theory, at 500 eV and Γ. They were interpolated to 4×4×4 wavevectors, with the long-ranged forces of the Born charges. A mode's diffusivity sums its couplings to the others by the heat flux, and we gave that sum's delta function a Gaussian's standard deviation of 1 meV, which is four spacings of the lower half of the modes. The modes have Bose–Einstein statistics, and the structure is frozen at every temperature. Anharmonicity, the long free paths of sound waves, any electrons' heat and a film's interfaces are left out.", "known_error": "It usually reads low, and it failed its check on films. For about 55 bulk oxide glasses at room temperature, it gave a median 0.8 of the measured value, and 0.65 to 1.1 for eight in ten. About a quarter of those were measured as diffusivities, which we multiplied by our own heat capacities. For 19 oxide and nitride films the median was 0.8 too, but that range was 0.5 to 1.6, and it predicted the changes between one laboratory's films no better than assuming none. In–Zn and In–Ga–Zn oxides read 0.45 to 0.75, and no oxide of Hf or Zr could be checked. Other temperatures are nearly unchecked, and the cold values can be much lower still, as Si₃N₄'s was at 100 K.", "at_300_k_w_per_m_k": 0.719, "along_x_y_and_z_at_300_k_w_per_m_k": [0.691, 0.732, 0.734], "by_temperature_w_per_m_k": {"100 K": 0.426, "150 K": 0.548, "200 K": 0.628, "250 K": 0.682, "300 K": 0.719, "400 K": 0.763, "500 K": 0.787, "600 K": 0.801}}, "dielectric_response": {"method": "Perturbation theory in r²SCAN+rVV10 by our DFT code, on a shifted 2×2×2 mesh, with the ions' part from the harmonic modes at Γ. One soft mode can dominate that part in a cell.", "known_error": "These weren't themselves checked against measurements. In 356 oxide cells both constants were a median 2% above those of a method in VASP, whose static constant erred by about 25% against measured oxides. That one was 1.6 to 1.8 times too high for five of nine films with much La or Zr, and only 0.4 to 0.6 of the four highest measured constants, those of Nb₂O₅, SrTa₂O₆, LaLuO₃ and a bismuth borate.", "electronic_dielectric_constant": 4.1, "static_dielectric_constant": 14.1, "mean_born_charges_e": {"Ge": 3.45, "In": 3.22, "O": -2.02, "Zn": 2.14}}, "notes_on_the_results": {"remarks": ["1 of the 6 melts showed Bragg peaks at first, and ended amorphous only when cooled again, faster."]}, "run_times": ["r²SCAN+rVV10 relaxation, perturbation theory with a field and Allen–Feldman sums in our DFT code (98 atoms): 759 s on 16 vCPUs (AMD EPYC)."]}